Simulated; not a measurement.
{"material": "amorphous Si oxynitride with 49% N", "nominal_atomic_percent": {"N": 30.2, "O": 31.43, "Si": 38.37}, "how_its_cells_were_made": "The learned potential PET-MAD-S 1.6 cooled 6 melts of about 99 atoms (starting temperature 4000 to 4300 K) at 87 to 95 K/ps, with its pressure corrected to DFT's, to 45% of their starting temperature, and then to 300 K in a few ps. VASP, in r²SCAN+rVV10 without spin, then relaxed each glass's atoms and volume at 0 K. Springs kept the hot anions from pairing. So fast a quench leaves more disorder than a real glass has, and the composition may really crystallise or unmix.", "cell": "Number 6 of 6. One cell's values scatter about the glass's.", "atoms_in_the_cell": {"N": 30, "O": 31, "Si": 38}, "structure": {"method": "A learned potential's quench, last relaxed in r²SCAN+rVV10 by our DFT code.", "cubic_cell_side_angstrom": 10.825, "positions_angstrom": {"N": [[1.68, 7.1, 0.32], [0.52, 7.0, 8.41], [4.47, 4.42, 9.19], [6.41, 1.1, 1.13], [1.47, 9.5, 0.81], [1.14, 2.34, 5.32], [2.9, 3.52, 7.03], [0.46, 4.92, 6.63], [1.24, 10.49, 9.02], [9.64, 9.23, 8.21], [10.03, 0.53, 10.1], [3.14, 6.14, 7.17], [6.68, 7.12, 1.12], [9.52, 4.72, 8.67], [8.45, 7.18, 9.15], [2.69, 1.54, 2.97], [9.67, 3.4, 0.36], [1.67, 4.77, 9.34], [9.05, 5.72, 1.98], [4.88, 4.14, 5.22], [5.61, 8.61, 3.2], [2.41, 8.98, 7.09], [8.12, 7.61, 3.36], [1.21, 10.72, 5.11], [6.84, 5.1, 7.5], [1.09, 1.41, 0.68], [1.14, 7.57, 5.66], [5.59, 1.03, 9.68], [7.31, 5.05, 10.23], [2.15, 5.01, 4.78]], "O": [[10.09, 8.23, 10.8], [7.91, 3.64, 4.64], [6.05, 2.3, 3.58], [4.3, 6.74, 4.64], [3.92, 8.0, 1.28], [5.68, 3.45, 0.46], [6.47, 5.13, 3.12], [7.38, 10.56, 3.16], [3.69, 0.24, 0.78], [2.97, 9.0, 4.24], [8.4, 2.01, 2.58], [3.32, 8.94, 9.63], [8.77, 6.95, 6.75], [10.32, 6.02, 4.27], [4.96, 9.0, 5.79], [3.74, 0.27, 8.05], [3.24, 2.67, 0.32], [3.4, 5.13, 0.69], [5.27, 2.4, 7.36], [6.82, 8.67, 7.68], [7.75, 2.57, 9.72], [3.7, 1.5, 5.43], [5.77, 6.8, 9.44], [10.24, 3.54, 3.12], [10.33, 0.87, 7.2], [6.2, 0.18, 7.04], [0.78, 4.88, 1.28], [5.79, 9.46, 0.42], [9.54, 1.51, 4.85], [10.78, 7.89, 2.51], [7.47, 9.33, 5.33]], "Si": [[2.73, 9.91, 8.43], [2.73, 1.52, 1.37], [6.97, 1.24, 2.68], [1.59, 3.8, 5.94], [3.68, 5.49, 5.45], [4.2, 3.9, 10.82], [1.87, 5.42, 0.19], [10.12, 7.87, 9.22], [8.33, 8.22, 7.72], [4.24, 2.83, 6.2], [0.5, 8.11, 1.01], [5.25, 0.15, 0.3], [0.3, 5.24, 8.31], [1.84, 9.16, 5.44], [8.31, 5.73, 7.81], [9.65, 6.91, 3.12], [6.46, 2.16, 10.62], [0.88, 10.75, 10.66], [2.76, 8.44, 0.24], [10.43, 1.92, 0.15], [9.05, 2.72, 3.89], [7.43, 6.24, 2.4], [7.22, 9.04, 3.73], [6.3, 9.54, 6.43], [2.32, 1.28, 4.52], [8.57, 3.98, 9.93], [7.14, 6.73, 10.33], [6.3, 3.84, 4.18], [0.07, 1.09, 5.67], [10.13, 4.4, 1.74], [4.42, 8.33, 4.41], [5.99, 5.21, 8.91], [0.77, 5.99, 5.23], [1.87, 7.37, 7.25], [5.2, 0.95, 8.06], [3.08, 4.75, 8.24], [5.48, 8.29, 1.5], [10.42, 10.73, 8.49]]}}, "density": {"method": "The volume that VASP's r²SCAN+rVV10 gave after the learned potential's quench.", "known_error": "It was 4% from the measured density (root mean square) in 45 oxide glasses and dense films.", "g_per_cm3": 2.6}, "thermal_conductivity": {"method": "Calculated by the harmonic theory of Allen and Feldman, in r²SCAN+rVV10 without spin, by our plane-wave PAW DFT code. That relaxed the cell's atoms again at its volume, to 0.003 eV/Å, and found its force constants by perturbation theory, at 500 eV and Γ. They were interpolated to 4×4×4 wavevectors, with the long-ranged forces of the Born charges. A mode's diffusivity sums its couplings to the others by the heat flux, and we gave that sum's delta function a Gaussian's standard deviation of 1.7 meV, which is four spacings of the lower half of the modes. The modes have Bose–Einstein statistics, and the structure is frozen at every temperature. Anharmonicity, the long free paths of sound waves, any electrons' heat and a film's interfaces are left out.", "known_error": "It usually reads low, and it failed its check on films. For about 55 bulk oxide glasses at room temperature, it gave a median 0.8 of the measured value, and 0.65 to 1.1 for eight in ten. About a quarter of those were measured as diffusivities, which we multiplied by our own heat capacities. For 19 oxide and nitride films the median was 0.8 too, but that range was 0.5 to 1.6, and it predicted the changes between one laboratory's films no better than assuming none. In–Zn and In–Ga–Zn oxides read 0.45 to 0.75, and no oxide of Hf or Zr could be checked. Other temperatures are nearly unchecked, and the cold values can be much lower still, as Si₃N₄'s was at 100 K.", "at_300_k_w_per_m_k": 1.05, "along_x_y_and_z_at_300_k_w_per_m_k": [1.02, 1.15, 0.97], "by_temperature_w_per_m_k": {"100 K": 0.429, "150 K": 0.653, "200 K": 0.821, "250 K": 0.949, "300 K": 1.05, "400 K": 1.18, "500 K": 1.27, "600 K": 1.32}}, "dielectric_response": {"method": "Perturbation theory in r²SCAN+rVV10 by our DFT code, on a shifted 2×2×2 mesh, with the ions' part from the harmonic modes at Γ. One soft mode can dominate that part in a cell.", "known_error": "These weren't themselves checked against measurements. In 356 oxide cells both constants were a median 2% above those of a method in VASP, whose static constant erred by about 25% against measured oxides. That one was 1.6 to 1.8 times too high for five of nine films with much La or Zr, and only 0.4 to 0.6 of the four highest measured constants, those of Nb₂O₅, SrTa₂O₆, LaLuO₃ and a bismuth borate.", "electronic_dielectric_constant": 2.97, "static_dielectric_constant": 5.47, "mean_born_charges_e": {"N": -2.13, "O": -1.8, "Si": 3.15}}, "run_times": ["r²SCAN+rVV10 relaxation, perturbation theory with a field and Allen–Feldman sums in our DFT code (99 atoms): 331 s on 16 vCPUs (AMD EPYC)."]}